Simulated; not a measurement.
{"formula": "CaLaAu", "space_group": "P-62m", "property": "Mössbauer parameters", "of": {"nucleus": "197Au"}, "method": {"name": "r²SCAN", "program": "dft", "known_error": "Those of linear gold(I) were 11 to 38% too small, and those of square-planar gold(III) up to 1.9 mm/s off, most of all where the measured one is near zero. These runs use the DFT code's usual PAW data, as the ground state did."}, "notes": ["The hyperfine field rests on the calculated magnetic order, leaves out its orbital and dipolar parts, which can be as large, and isn't given as a value. It has hardly been tested at this nucleus, and may be several times off.", "Spin–orbit coupling is left out, which can move the gradients at and beside Au. In our tests it moved some heavy elements' by next to nothing, and Bi's in Bi₂Se₃ by over half.", "The gradients are those of the magnetic state, whose order, uneven filling of the orbitals or slight distortion can give a site a gradient or an asymmetry that the structure's symmetry forbids.", "The line was fitted to shifts from −1.47 to +2.45 mm/s, so one outside that range may be further off."], "caution": "The crystal's structure or ground state is in some doubt; see the notes after the results.", "structure": {"cell": {"a": 7.778, "c": 5.058}, "sites": [["Ca", "3f", 0.259, 0, 0], ["La", "3g", 0.5962, 0, 0.5], ["Au", "1b", 0, 0, 0.5], ["Au", "2c", "1/3", "2/3", 0]], "relaxed_in": "r²SCAN", "starting_structure": "a guess, made by putting other elements into another crystal's structure, and relaxing or resizing it with learned potentials"}, "values": {"sites": {"Au1": {"isomer_shift_mm_per_s": null, "quadrupole_splitting_mm_per_s": -1.36, "Vzz_1e21_V_per_m2": -12.9, "asymmetry": 0, "Vzz_axis": "along c", "contact_hyperfine_field_T": null}, "Au2": {"isomer_shift_mm_per_s": null, "quadrupole_splitting_mm_per_s": -2.91, "Vzz_1e21_V_per_m2": -27.5, "asymmetry": 0, "Vzz_axis": "along c", "contact_hyperfine_field_T": null}}}, "ground_state": {"method": "r²SCAN", "program": "dft", "energy_above_hull_meV_per_atom": 71, "magnetic_order": "ferromagnetic", "kind_of_order_is_decided_in_this_method": false}, "notes_on_the_results": {"notes": ["The parameters are for atoms at rest. Velocities are for the γ ray of 77.3 keV. The splitting has the sign of eQVzz, for the ground level's tabulated quadrupole moment Q of +547 mb (Stone, IAEA, INDC(NDS)-0833, 2021). A site's number counts its element's sites in the structure's order.", "At Au1 the isomer shift comes out as +6.23 mm/s.", "At Au1 the calculation gives a contact hyperfine field of −3.6 T, counted as positive along the crystal's net spin moment.", "At Au2 the isomer shift comes out as +6.50 mm/s.", "At Au2 the calculation gives a contact hyperfine field of −10.0 T, counted as positive along the crystal's net spin moment.", "By Löwdin's projections in the DFT code, Au1's d orbitals hold 9.56 electrons, and dxy + dx²−y² − (dxz + dyz)/2 − dz² is −0.02, with z along the axis of Vzz; Au2's d orbitals hold 9.61 electrons, and dxy + dx²−y² − (dxz + dyz)/2 − dz² is +0.01, with z along the axis of Vzz. These counts move charge from anions to cations, so they compare only between sites with like neighbours, and to about 0.03 electron. A positive imbalance makes Vzz more positive, but uneven p orbitals, which aren't counted, often outweigh it.", "The isomer shift is against a source in Pt, from the density at the nucleus by a straight line that is fitted to the measured shifts of 12 sites. It misses those by nearly a fifth of their range, so the shift isn't given as a value.", "The remaining notes are on the crystal's structure and ground state.", "DFT often gives a metal weak moments that the real one lacks, so this one's may not be real.", "We don't give the band gap with spin–orbit coupling, which is in doubt."]}, "run_times": {"this_property": ["r²SCAN single point with electric field gradients (9 atoms, 1,936 k-points, spin-polarised): 2.2 min on 16 vCPUs (Intel Xeon).", "r²SCAN single point with electric field gradients on a coarser k-mesh as a check (9 atoms, 832 k-points, spin-polarised): 9.7 min on 4 vCPUs (Intel Xeon).", "r²SCAN single point (9 atoms, 490 k-points, spin-polarised): 52 s on 16 vCPUs (AMD EPYC).", "Together these used 87 vCPU-minutes."]}}